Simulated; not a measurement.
{"formula": "Ba2IrSi", "space_group": "R3m", "property": "electric field gradients and quadrupole couplings", "method": {"name": "r²SCAN+rVV10", "program": "dft", "known_error": "These runs use's own PAW data, which differ from the ground state's."}, "notes": ["The gradients are for atoms at rest. Vzz is the tensor's principal value of largest size. A coupling is the size of eQVzz/h, for the isotope's tabulated quadrupole moment Q (Stone, IAEA, INDC(NDS)-0833, 2021). A site's number counts its element's sites in the structure's order.", "Spin–orbit coupling is left out, which can move the gradients at and beside Ir. In our tests it moved some heavy elements' by next to nothing, and Bi's in Bi₂Se₃ by over half."], "caution": "Some of these results are doubtful; see the notes after them.", "values": {"sites": {"Ba1": {"Vzz_1e21_V_per_m2": -12.9, "asymmetry": 0.0, "isotope": "137Ba", "quadrupole_coupling_size_MHz": 73.7, "highest_NQR_line_MHz": 36.8}, "Ba2": {"Vzz_1e21_V_per_m2": -12.3, "asymmetry": 0.0, "isotope": "137Ba", "quadrupole_coupling_size_MHz": 70.4, "highest_NQR_line_MHz": 35.2}, "Ir": {"Vzz_1e21_V_per_m2": 24.5, "asymmetry": 0.0, "Vzz_axis": "along c", "isotope": "191Ir", "quadrupole_coupling_size_MHz": 484, "highest_NQR_line_MHz": 242}, "Si": {"Vzz_1e21_V_per_m2": 3.9, "asymmetry": 0.0}}}, "structure": {"cell": {"a": 4.207, "c": 27.007}, "sites": [["Ba", "3a", 0, 0, 0], ["Ba", "3a", 0, 0, 0.1677], ["Ir", "3a", 0, 0, 0.4171], ["Si", "3a", 0, 0, 0.7505]], "relaxed_in": "r²SCAN+rVV10", "starting_structure": "a calculated one from the Alexandria database"}, "ground_state": {"method": "r²SCAN+rVV10", "program": "dft", "energy_above_hull_meV_per_atom": 79, "magnetic_order": "none"}, "notes_on_the_results": {"notes": ["By Löwdin's projections in the DFT code, Ir's d orbitals hold 8.13 electrons, and dxy + dx²−y² − (dxz + dyz)/2 − dz² is −0.09, with z along the axis of Vzz. These counts move charge from anions to cations, so they compare only between sites with like neighbours, and to about 0.03 electron. A positive imbalance makes Vzz more positive, but uneven p orbitals, which aren't counted, often outweigh it.", "The gradient at Ir is less sure than the known error says.", "At Ba1, Ba2 and Si, a coarser mesh of k-points may change the gradient by up to a quarter, or by 0.04 × 10²¹ V/m² where it is small."]}, "run_times": {"this_property": ["r²SCAN+rVV10 single point with electric field gradients (4 atoms, 10,584 k-points): 5.5 min on 4 vCPUs (Intel Xeon).", "r²SCAN+rVV10 single point with electric field gradients on a coarser k-mesh as a check (4 atoms, 3,267 k-points): 65 s on 4 vCPUs (Intel Xeon).", "r²SCAN+rVV10 single point (4 atoms, 2,000 k-points): 11 s on 16 vCPUs (AMD EPYC).", "Together these used 29 vCPU-minutes."]}}